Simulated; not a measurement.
{"formula": "NaI", "space_group": "Fm-3m", "property": "sound speeds, the Debye temperature, and rough estimates of the thermal conductivity", "method": {"name": "Christoffel's equation for sound, starting from the crystal as relaxed in revTPSS", "program": "VASP 6.6.1", "run_in": "revTPSS", "by_quantity": ["Debye temperature, longitudinal speed of sound, transverse speed of sound: revTPSS, from the elastic constants"], "in_general": "The elastic constants, from strained cells in the ground state's own method, give the speeds and the Debye temperature. Cahill's model gives the conductivity of a glass, and Slack's formula a rough one for the crystal, with no scattering calculated and the anharmonicity guessed from Poisson's ratio. In our test on 51 measured crystals, with r²SCAN's elastic constants, Slack's was typically off by a factor of 2.6, either way. The ground state's own program gives the stresses. Our own scripts fit the elastic constants to them, and apply the published formulas."}, "structure": {"cell": {"a": 6.498}, "sites": [["Na", "4a", 0, 0, 0], ["I", "4b", 0.5, 0.5, 0.5]], "relaxed_in": "revTPSS", "starting_structure": "a measured one from the Crystallography Open Database"}, "values": {"longitudinal_sound_speed_of_a_polycrystal_in_km/s": 2.74, "shear_sound_speed_of_a_polycrystal_in_km/s": 1.58, "Debye_mean_of_the_sound_speeds_in_km/s": 1.74, "highest_sound_speed_in_any_direction_in_km/s": 2.99, "lowest_sound_speed_in_any_direction_in_km/s": 1.4, "acoustic_impedance_of_a_polycrystal_in_MRayl": 9.9, "Debye_temperature_from_the_elastic_constants_in_K": 160, "least_lattice_thermal_conductivity_at_300_K_by_Cahill's_model_in_W/(m_K)": 0.31, "lattice_thermal_conductivity_at_300_K_by_Slack's_formula_in_W/(m_K)": 3.0}, "notes_on_the_results": {"notes": ["Sound, from the elastic constants by VASP's revTPSS: in a polycrystal 2.74 km/s lengthwise and 1.58 in shear, from a bulk modulus of 15.0 GPa, a shear modulus of 9.1 GPa and a density of 3.63 g/cm³. Its acoustic impedance is 9.9 MRayl.", "The three waves' speeds in km/s are 2.99, 1.40 and 1.40 along a. Over all directions they range from 1.40 to 2.99.", "Debye temperature: 160 K, from a mean speed of 1.74 km/s, which is over the single crystal's directions and weights the slowest waves most.", "Cahill's model gives 0.31 W/(m K) at 300 K for the conductivity that its lattice would have as a glass, which is roughly the least that it could have.", "Slack's formula gives 3 W/(m K) at 300 K, for 2 atoms in the primitive cell and a Grüneisen parameter of 1.49, which is only guessed from Poisson's ratio, 0.25. No scattering of phonons was calculated."]}, "run_times": {"this_calculation": ["The learned potential PET-OMat, finite-difference Hessian to precondition DFT's relaxation, 2 runs (2 atoms): 1 s each on 4 vCPUs (AMD EPYC).", "VASP, revTPSS relaxation in a fixed cell for the elastic constants, 2 runs (2 atoms, 7×7×7 k-mesh, 1 step): 40 to 44 s each on 4 vCPUs (Intel Xeon).", "Together these used 5.7 vCPU-minutes."]}}